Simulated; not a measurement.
{"formula": "WSi2", "space_group": "I4/mmm", "property": "relaxed structure and ground state", "method": {"name": "r²SCAN-L", "program": "VASP 6.6.1", "in_general": "The crystal is relaxed with density functional theory in VASP, a plane-wave PAW code, using r²SCAN-L, a meta-GGA functional that takes the density's Laplacian in place of the orbitals' kinetic energy, with spin. DFT starts from a learned potential's guess (PET-MAD or PET-OMat) where that lies near the starting structure, and from the starting structure too where the guess goes far. A few collinear magnetic orders are tried wherever a moment survives, and the relaxation keeps the starting symmetry unless such an order lowers it. All this is at 0 K, for perfectly ordered crystals, without zero-point energy, spin–orbit coupling, a Hubbard U or long-range dispersion forces. VASP gives the energies, forces and stresses, and our own optimiser moves the atoms and the cell, with the stress corrected for the finite cutoff. With moments it converges badly in VASP at these settings. In our tests on 16 small magnets a tenth of its runs failed, and only four crystals had a result after four or more hours on 16 CPUs. Four elements that it doesn't take here converged in it to energies that seem too low by over 0.1 eV per atom, and a compound could do the same.", "caveats": ["In our tests this functional took one or more elements, which it isn't run on, to energies that seem too low by over 0.1 eV per atom. A compound could do the same."]}, "structure": {"cell": {"a": 3.221, "c": 7.819}, "sites": [["W", "2a", 0, 0, 0], ["Si", "4e", 0, 0, 0.3349]], "relaxed_in": "r²SCAN-L", "starting_structure": "a measured one from the Crystallography Open Database", "before_relaxation": {"space_group": "I4/mmm", "cell": {"a": 3.214, "c": 7.83}, "sites": [["W", "2a", 0, 0, 0], ["Si", "4e", 0, 0, 0.3347]]}}, "values": {"volume_Å3_per_atom": 13.52, "density_g_per_cm3": 9.82, "formation_energy_eV_per_atom": -0.188, "band_gap_eV": 0.0, "magnetic_order": "none"}, "measured": ["Measured at an unlisted temperature: a = 3.214 Å and c = 7.830 Å (Materials Research Society Symposia Proceedings 646 N4.3.1, 2001; COD 1532195). The relaxed volume is 0.3% larger. In the measured cell, the relaxed fractional coordinates put every atom within 0.01 Å of its measured place."], "notes_on_the_results": {"notes": ["Relaxed WSi₂: space group I4/mmm, 3 atoms in the primitive cell, 13.52 Å³ per atom, 9.82 g/cm³", "Neighbours: W has 10 Si at 2.62 Å and 4 W at 3.22 Å. Si has 5 Si (1 at 2.58 and 4 at 2.64 Å) and 5 W at 2.62 Å.", "Formation energy: −0.188 eV per atom, from bcc W (space group Im-3m) and Si (space group Fd-3m).", "Magnetism: no moments. No lower state came from starting with parallel spins.", "Band gap (r²SCAN-L): none, so it is a metal. Its electrons could fill whole bands, but these overlap the next by at least 1.20 eV. The density of states at the Fermi level, averaged over about 0.1 eV, is 0.07 per eV per atom."]}, "run_times": {"this_calculation": ["VASP, r²SCAN-L single point, 3 runs (3 atoms, light settings): from 38 s (576 k-points) to 1.9 min (128 k-points, spin-polarised) on 4 vCPUs, summing to 3.8 min.", "The learned potential PET-OMat, finite-difference Hessian to precondition DFT's relaxation, 2 runs (3 atoms): 8 to 12 s each on 4 vCPUs (AMD EPYC).", "VASP, r²SCAN-L relaxation (3 atoms, 512 k-points, 4 steps): 2.6 min on 4 vCPUs (AMD EPYC).", "VASP, r²SCAN-L relaxation (3 atoms, 3,087 k-points, 3 steps): 2.8 min on 16 vCPUs (AMD EPYC).", "VASP, r²SCAN-L single point with band energies (3 atoms, 1,125 k-points, bands at 284 k-points): 1.7 min on 4 vCPUs (AMD EPYC).", "Together these used 79 vCPU-minutes."]}}